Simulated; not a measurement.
{"formula": "Ti4CO5", "space_group": "C2/m", "property": "surface energy and work function", "of": {"face": "(1 0 0)", "termination": "TiO2, with Ti2CO at 2.03 Å beneath it as cut"}, "method": {"name": "r²SCAN+U (U = 1.4 eV on Ti) on a slab", "program": "dft", "known_error": "In our r²SCAN tests, work functions were 0.2 eV too low on average and up to 0.7 (37 faces of 16 crystals), and five elements' mean surface energies within 21% of measurement; compounds' are untested. No slab in those tests had a U."}, "notes": ["The surface stress is rough: in our test on one face of a metal, it went from 0.8 to 1.9 N/m with the mesh and the thickness.", "The cut breaks 11.2 Ti–O (2.05 Å) bonds per nm², for the two new faces together.", "With a U, the d or f electrons at a face may have several states, and no other was sought."], "caution": "The crystal's structure or ground state is in some doubt; see the notes after the results.", "values": {"surface_energy_J_per_m2": 0.82, "work_function_eV": 3.17, "tensile_surface_stress_averaged_over_directions_N_per_m": -0.5, "outer_atoms_move_out_from_slab_middle_A": {"O": -0.04, "Ti": -0.15}}, "structure": {"cell": {"a": 12.669, "b": 2.996, "c": 5.975, "beta": 105.33}, "sites": [["Ti", "4i", 0.17, 0, 0.119], ["Ti", "4i", 0.4956, 0, 0.2541], ["C", "2a", 0, 0, 0], ["O", "2c", 0, 0, 0.5], ["O", "4i", 0.3327, 0, 0.1271], ["O", "4i", 0.3377, 0, 0.6876]], "relaxed_in": "r²SCAN+U (U = 1.4 eV on Ti)", "starting_structure": "a calculated one from the Alexandria database", "slab": {"atoms": 30, "thickness_A": 18.3, "surface_cell": {"a": 3.0, "b": 5.97, "gamma": 90.0}}}, "ground_state": {"method": "r²SCAN+U", "program": "dft", "energy_above_hull_meV_per_atom": 53, "magnetic_order": "none"}, "notes_on_the_results": {"notes": ["The slab is bare and stoichiometric. A learned potential (PET-OMat) chose its cut and starting positions, from which r²SCAN+U relaxed it. A reconstruction may have been missed, and no other thickness was tried.", "The remaining notes are on the crystal's structure and ground state.", "The crystal comes out as a metal with its U, which suits insulators: a U favours moments, and an order of charges or orbitals that would open a gap can be missed."]}, "run_times": {"this_property": ["The learned potential PET-OMat, first guess at the structure, which DFT may not use (10 atoms): 9 s on 4 vCPUs (AMD EPYC).", "The learned potential PET-OMat, screening and relaxations of candidate slabs, 3 runs (at most 112 atoms): from 39 s (1 face) to 3.5 min (16 faces) on 16 vCPUs, summing to 6.2 min.", "r²SCAN+U relaxation in a fixed cell, 4 runs (cell with vacuum): from 32 s (30 atoms, 91 k-points, 6 steps) to 2.3 min (60 atoms, 42 k-points, 11 steps) on 16 vCPUs (AMD EPYC), summing to 5.9 min.", "r²SCAN+U single point, 8 runs: from 30 s (10 atoms, 2,090 k-points) to 1.9 min (60 atoms, 90 k-points, cell with vacuum) on 16 vCPUs, summing to 9.2 min.", "Together these used 5.7 vCPU-hours.", "These runs were for 4 cuts of its faces together."]}}